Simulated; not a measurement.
{"formula": "CuAlSe2", "space_group": "I-42d", "property": "the gap in a hybrid that is tuned to an exact condition in this crystal", "method": {"name": "an optimally tuned hybrid, starting from the crystal as relaxed in r²SCAN", "program": "Our DFT code; Quantum ESPRESSO 7.5 and the patched development version 8.0dev_s227 for the tuning; Wannier90 4.0.3", "run_in": "an optimally tuned hybrid with spin–orbit coupling", "in_general": "It is a PBE-based variant of Wing et al.'s hybrid (arXiv:2012.03278). Exact exchange has a share 1/ε∞ at long range. At short range it is tuned until removing an electron from a valence Wannier function costs its level's depth. Elements beyond Ni bring spin–orbit coupling. On 16 simple solids' measured cells, ours missed measured gaps by 0.13 eV on average, 0.4 at worst, allowing for omitted zero-point motion. Quantum ESPRESSO gives the energies, Wannier90 the function, pydefect the images' term and our DFT code the bands. Our own scripts find the share and the function's level and spread, and take spin–orbit coupling and off-mesh edges from a simpler hybrid.", "caveats": ["With r²SCAN's permittivity in place of a hybrid's, this version's gaps lay 0.1 eV under the published method's on average in 16 solids, and 0.3 eV under at most."]}, "notes": ["The crystal as relaxed in r²SCAN was calculated, with no atom moved, in a hybrid based on PBE whose share of exact exchange changes smoothly with the distance between electrons, from one value to another, and is half-way at 1.3 Å. That distance, set by a range parameter of 0.2 per bohr, is held fixed. Quantum ESPRESSO and Wannier90 tuned the share, and our DFT code gave the bands.", "The share at short range was tuned on a Wannier function of the topmost isolated valence bands (5 per formula unit), the one whose mean level was highest in a first trial. Its centre is at Cu, and its spread is 3.36 Å²."], "structure": {"cell": {"a": 5.595, "c": 11.049}, "sites": [["Cu", "4a", 0, 0, 0], ["Al", "4b", 0, 0, 0.5], ["Se", "8d", 0.2526, 0.25, 0.125]], "relaxed_in": "r²SCAN", "starting_structure": "a measured one from the Crystallography Open Database"}, "values": {"band_gap_by_the_optimally_tuned_hybrid_in_eV": 2.56, "excess_of_the_least_direct_gap_over_the_band_gap_by_the_optimally_tuned_hybrid_in_eV": 0, "tuned_share_of_exact_exchange_at_short_range_in_%": 27.3, "spread_of_the_Wannier_function_that_it's_tuned_on_in_Å²": 3.36}, "notes_on_the_results": {"notes": ["At long range the share is 14.4%, the inverse of the electronic permittivity, which by perturbation theory in r²SCAN is 6.95, the mean of the principal values 6.91, 6.97 and 6.97.", "In exact theory, taking an electron out of the highest filled level costs just that level's depth. A solid's bands are too spread out to show whether a hybrid obeys this, so it is asked of the function. In a cell of 40 atoms, with 0.31 eV added for the hole's periodic images, taking the electron out cost 0.05 eV more than the depth at a share of 26%, and 0.11 eV less than the depth at a share of 30%. A straight line through those gives the tuned share, 27.3%. An error of a tenth in the images' term would move that by 0.8 points.", "Band gap in the tuned hybrid, with spin–orbit coupling: 2.56 eV, direct, at Γ. Without the coupling the band gap is 2.60 eV."]}, "run_times": {"this_calculation": ["Our DFT code, r²SCAN DFPT permittivity and Born charges with their ground state (8 atoms, 147 k-points, 147-point k-mesh for the density and further k-points of its own for the field's response): 68 s on 16 vCPUs (Intel Xeon).", "pydefect, image-charge correction: 2 s on 4 vCPUs (AMD EPYC).", "Our DFT code, PBE-based global hybrid single point with band energies (8 atoms, 5×5×5 k-mesh, bands at 4 k-points): 55 s on 16 vCPUs (AMD EPYC).", "Our DFT code, range-separated hybrid single point (8 atoms, 5×5×5 k-mesh): 41 s on 16 vCPUs (Intel Xeon).", "Our DFT code, r²SCAN+SOC single point with band energies (8 atoms, 32 k-points, with a search for the band edges over many further k-points): 33 s on 16 vCPUs (Intel Xeon).", "Our DFT code, PBE-based global hybrid+SOC single point (8 atoms, 5×5×5 k-mesh): 4.1 min on 16 vCPUs (Intel Xeon)."]}}